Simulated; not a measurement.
{"formula": "ZnCrF6", "space_group": "R-3", "property": "effective masses", "method": {"name": "r²SCAN+U without spin–orbit coupling or phonons, as the bare bands' conductivity masses, averaged over each edge's carriers at 300 K", "program": "The DFT code and BoltzTraP2 26.3.1"}, "notes": ["A carrier's mass is the harmonic mean over directions.", "The distance to the next band is the least at one k-point, among the states within 0.1 eV of the edge.", "A density-of-states mass is that of one band with both spins which would hold as many carriers.", "The moments are held in their order, which a real crystal may have lost at 300 K. Another order, even of nearly the same energy, can halve or double a heavy mass.", "These masses can depend strongly on the U, and with the same U two codes differed by a quarter in one of our tests. Real carriers in such a crystal may hop as small polarons, which are left out.", "Coordinates of k are in the reciprocal axes of the conventional cell.", "The remaining notes are on the crystal's structure and ground state.", "In our tests on five chlorides and bromides, the gap in r²SCAN with a U was up to 1.5 eV too narrow. We have tested no fluoride, whose gap may be several eV too narrow.", "r²SCAN+U can choose the wrong magnetic order, or give one to a crystal that really has none."], "caution": "Some of these results are doubtful; see the notes after them.", "structure": {"cell": {"a": 4.98, "c": 13.337}, "sites": [["Zn", "3a", 0, 0, 0], ["Cr", "3b", 0, 0, 0.5], ["F", "18f", 0.0198, 0.3843, 0.2462]], "relaxed_in": "r²SCAN+U (U = 1 eV on Cr)", "starting_structure": "a calculated one from the Materials Project"}, "values": {"electron_mass_mₑ": 15, "electron_masses_by_direction_mₑ": {"in the ab plane": 15, "along c": 15}, "electron_density_of_states_mass_mₑ": 8.0, "effective_density_of_conduction_states_at_300_K_per_cm3": 5.7e+20, "conduction_bottom_at": "Γ", "distance_to_the_next_conduction_band_of_its_spin_eV": 2.65, "distance_to_the_conduction_bottom_of_the_other_spin_eV": 1.57, "hole_mass_mₑ": 7.8, "hole_masses_by_direction_mₑ": {"in the ab plane": 6.6, "along c": 12}, "hole_density_of_states_mass_mₑ": 11, "effective_density_of_valence_states_at_300_K_per_cm3": 9.1e+20, "valence_top_at": "zone-boundary point k = (0, 0.5, 1)", "distance_to_the_next_valence_band_of_its_spin_eV": 0.0, "distance_to_the_valence_top_of_the_other_spin_eV": 1.01}, "ground_state": {"method": "r²SCAN+U", "program": "dft", "energy_above_hull_meV_per_atom": 0, "magnetic_order": "ferromagnetic"}, "notes_on_the_results": {"notes": ["The gap of these bands, 1.01 eV, is well under HSE06's, 3.09, but HSE06 can overstate the gaps of such compounds, so either may be the nearer."], "on_the_method": {"known_error": "We have no test on magnets or on bands as narrow as its electrons' and holes', whose masses depend strongly on the functional and the U, and whose real carriers often hop as small polarons."}}, "run_times": {"this_property": ["r²SCAN+U single point with band energies, 4 runs (8 atoms, 8×8×8 k-mesh, spin-polarised): from 9 s (bands at 112 k-points) to 14 s (bands at 320 k-points) on 16 vCPUs (AMD EPYC), summing to 50 s.", "BoltzTraP2, band interpolation and Boltzmann transport (8 atoms, 3 bands, 378 irreducible k-points): 6 s on 4 vCPUs (AMD EPYC).", "Together these used 14 vCPU-minutes."]}}